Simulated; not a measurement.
{"formula": "CsSbF4", "space_group": "Pbam", "property": "point defect", "of": {"defect": "Te on Sb's site", "site": ["Sb", "4g", 0.0292, 0.3712, 0]}, "method": {"name": "HSE06 supercell at one k-point, with the atoms held where r²SCAN left them after a search in PBEsol, and corrected for its size", "program": "VASP 6.6.1, with our DFT code for the band gap and the permittivities, and pydefect 0.10.1 for the correction"}, "notes": ["Only the nearest neighbours are listed, so longer bonds may be left out.", "The remaining notes are on the crystal's structure and ground state.", "The gap of a halide in r²SCAN is typically 25 to 35% too narrow, by our tests."], "caution": "Some of these results are doubtful; see the notes after them.", "structure": {"cell": {"a": 9.619, "b": 15.702, "c": 6.342}, "sites": [["Cs", "4g", 0.0914, 0.1155, 0], ["Cs", "4h", 0.1384, 0.7624, 0.5], ["Sb", "4g", 0.0292, 0.3712, 0], ["Sb", "4h", 0.2129, 0.499, 0.5], ["F", "4g", 0.112, 0.7182, 0], ["F", "4h", 0.1627, 0.0966, 0.5], ["F", "8i", 0.1106, 0.2949, 0.2236], ["F", "8i", 0.1237, 0.5857, 0.2442], ["F", "8i", 0.1596, 0.9524, 0.2796]], "relaxed_in": "r²SCAN", "starting_structure": "a measured one from the Crystallography Open Database"}, "values": {"host_band_gap_eV": 5.84, "stable_charges": null, "transition_levels": [{"charges": "+1/-1", "above_valence_band_eV": 3.24, "below_conduction_band_eV": 2.6}, {"charges": "-1/-3", "above_valence_band_eV": null, "below_conduction_band_eV": null}]}, "ground_state": {"method": "r²SCAN", "program": "our DFT code", "energy_above_hull_meV_per_atom": 0, "magnetic_order": "none"}, "notes_on_the_results": {"notes": ["Charges from +1 to −3 were calculated, in a supercell of 96 atoms whose images lie 11.5 Å apart. There, at one mean-value k-point, away from Γ, VASP relaxed 18 defect structures with PBEsol, and then, with r²SCAN, the best at each charge that the defect held. A relaxation stops, often at its first step in the second functional, once it is predicted to gain under 4 meV more in the first or 8 meV in the second, and that gain is counted. One that runs out of steps may have up to 50 meV left. The size correction (after Kumagai and Oba) uses a static permittivity of 7.0 to 15.1 by axis. Of two sites it is on the one that is lowest at a charge of +1, by 0.03 eV in PBEsol. Its other charges were started only there, and on another site its levels may differ.", "VASP then ran HSE06 on five of the defect's structures and on the perfect cell, with the atoms held. Those are the states that were stable in r²SCAN or might become so, and the hybrid hasn't tested any other charge. The valence-band top is the perfect cell's highest level, moved by r²SCAN's step from its k-point to the true top, and the gap of 5.8 eV is HSE06's by our DFT code. These values leave out spin–orbit coupling, which narrows the ground state's gap by 0.06 eV.", "The study in r²SCAN has these doubts. At a charge of −3, but for the move of the conduction-band bottom to HSE06's, electrons are bound hardly more deeply than in the perfect crystal, if at all, and may lie on the host. So that charge isn't counted. Whether a charge more negative than −1 is stable isn't known, since that turns on an energy that this method can't give. The hybrid ran only on its structures, so a level beside a charge of −3 isn't settled here either.", "As the Fermi level rises through the gap, the defect's charge seems to go from +1 to −1, then −3. (+1/−1) lies 3.24 eV above the valence-band top and 2.60 eV below the conduction-band bottom. It takes more than one electron at once (negative U), and there the charge 0 lies 0.71 eV higher. (−1/−3) isn't settled, and came out 4.14 eV above the valence-band top and 1.70 eV below the conduction-band bottom. It takes more than one electron at once (negative U), and there the charge −2 lies 0.22 eV higher.", "Counting from the valence-band top, the study from r²SCAN's energies, in the same gap, has (+1/−1) at 3.17 eV; (−1/−3) at 4.09 eV. Not all of that study's levels are settled.", "At a charge of +1, it has 5 F at 1.89 to 2.01 Å, where Sb had 5 F at 1.95 to 2.24 Å. At a charge of −1, it has 4 F at 2.01 to 2.31 Å, where Sb had 5 F at 1.95 to 2.24 Å (of which 1 F is now 3.61 Å away), and lies 0.3 Å off the site, and one F atom has moved 2.0 Å away from the defect's site. At a charge of −3, it has 1 F at 2.00 Å, where Sb had 5 F at 1.95 to 2.24 Å (of which 4 F are now 3.09 to 4.72 Å away), and lies 1.4 Å off the site, and one F atom has moved 1.7 Å away from the defect's site.", "HSE06 often makes so wide a gap too narrow, by a few tenths of an eV or, in the widest, by over 2 eV, so levels may lie further from one edge or both than is given, and one just inside the true gap may be missed."], "on_the_method": {"known_error": "Twenty donors' levels were 0.13 eV from measured ones on average, but the eight deeper than 0.1 eV were 0.3 off and the worst 1.2."}}, "run_times": {"this_property": ["Our DFT code, r²SCAN single point (48 atoms, 12 k-points): 34 s on 4 vCPUs (Intel Xeon).", "Our DFT code, HSE06 single point with band energies (48 atoms, 6 k-points, bands at 3 k-points): 5.5 min on 32 vCPUs (Intel Xeon).", "Our DFT code, r²SCAN single point with band energies (48 atoms, 30 k-points, bands at 4 k-points): 24 s on 16 vCPUs (Intel Xeon).", "Our DFT code, r²SCAN DFPT Γ-point phonons, permittivity and Born charges with their ground state (48 atoms, 12 k-points, further k-points of its own for the field's response): 5.9 min on 16 vCPUs (Intel Xeon).", "pydefect, finite-size charge corrections, 23 runs: 2 to 4 s each on 4 vCPUs, summing to 53 s.", "Its runs, timed or not, include those on the perfect crystal, and the semilocal search for the defect's structures."]}}